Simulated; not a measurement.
{"formula": "C6H12Cl6N8O2P6", "space_group": "P-1", "property": "Bader charges", "method": {"name": "r²SCAN+rVV10, with Bader's analysis of the density", "program": "our DFT code", "known_error": "In our tests on over 100 crystals, our DFT code's and VASP's mean charges of an element differed by 0.01 e in the median, and by about 0.3 e at most, in perchlorates, where our DFT code's match a calculation with all the electrons."}, "notes": ["Sites are numbered by element in the order of the structure's list, and are given only where an element's atoms differ by 0.05 e or more.", "A Bader charge is not an oxidation state: in a salt it's usually smaller, and in an alloy it also counts how the atoms share the space.", "Our own script averages the atoms' charges, and gives any maximum of the density on a bond between two like atoms of a non-metal or metalloid to those atoms.", "The remaining notes are on the crystal's structure and ground state.", "In a crystal of molecules, the gap in r²SCAN+rVV10 was typically 35 to 45% narrower than by G₀W₀ in our tests."], "structure": {"cell": {"a": 8.016, "b": 8.458, "c": 9.208, "alpha": 104.46, "beta": 100.44, "gamma": 116.2}, "sites": [["C", "2i", 0.0428, 0.2194, 0.4243], ["C", "2i", 0.1095, 0.8701, 0.7412], ["C", "2i", 0.2437, 0.788, 0.748], ["H", "2i", 0.0729, 0.118, 0.4588], ["H", "2i", 0.0319, 0.8421, 0.8257], ["H", "2i", 0.1805, 0.3378, 0.4326], ["H", "2i", 0.1607, 0.6339, 0.711], ["H", "2i", 0.2004, 0.0241, 0.7778], ["H", "2i", 0.3461, 0.8462, 0.8685], ["P", "2i", 0.2337, 0.7775, 0.4505], ["P", "2i", 0.3261, 0.6248, 0.1951], ["P", "2i", 0.4036, 0.9902, 0.2764], ["O", "2i", 0.0171, 0.6926, 0.4533], ["N", "2i", 0.2361, 0.6054, 0.3323], ["N", "2i", 0.3054, 0.9648, 0.4092], ["N", "2i", 0.361, 0.8379, 0.6406], ["N", "2i", 0.3817, 0.8068, 0.1514], ["Cl", "2i", 0.1414, 0.3909, 0.9968], ["Cl", "2i", 0.2864, 0.0979, 0.1444], ["Cl", "2i", 0.4355, 0.4057, 0.7602]], "relaxed_in": "r²SCAN+rVV10", "starting_structure": "a measured one from the Crystallography Open Database"}, "values": {"mean_charges_e": {"C": 0.24, "H": 0.06, "P": 3.51, "O": -1.38, "N": -2.09, "Cl": -0.63}, "charges_of_unlike_sites_e": {"C1": 0.4, "C2": 0.02, "C3": 0.3, "H1": 0.06, "H2": 0.05, "H3": 0.08, "H4": 0.08, "H5": 0.03, "H6": 0.07, "P1": 3.7, "P2": 3.33, "P3": 3.5, "N1": -2.15, "N2": -2.17, "N3": -1.92, "N4": -2.13}, "mean_basin_volumes_Å3": {"C": 8.1, "H": 6.3, "P": 3.9, "O": 14.5, "N": 17.3, "Cl": 31.0}}, "ground_state": {"method": "r²SCAN+rVV10", "program": "our DFT code", "energy_above_hull_meV_per_atom": 159, "magnetic_order": "none"}, "notes_on_the_results": {"notes": ["The basins leave out 2% of the cell, where the density is under 0.001 electrons per bohr³."]}, "run_times": {"this_property": ["Our DFT code, r²SCAN+rVV10 single point with Bader charges (40 atoms, 100 k-points): 41 s on 16 vCPUs (AMD EPYC)."]}}